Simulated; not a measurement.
{"formula": "La4CoAu2", "space_group": "C2/m", "property": "Bader charges", "method": {"name": "r²SCAN, with Bader's analysis of the density", "program": "our DFT code", "known_error": "In our tests on over 100 crystals, our DFT code's and VASP's mean charges of an element differed by 0.01 e in the median, and by about 0.3 e at most, in perchlorates, where our DFT code's match a calculation with all the electrons."}, "notes": ["Sites are numbered by element in the order of the structure's list, and are given only where an element's atoms differ by 0.05 e or more.", "A Bader charge is not an oxidation state: in a salt it's usually smaller, and in an alloy it also counts how the atoms share the space.", "Our own script averages the atoms' charges, and gives any maximum of the density on a bond between two like atoms of a non-metal or metalloid to those atoms.", "Electrons between the atoms, as in an electride, count as an atom's unless the density has a maximum there.", "The values leave out spin–orbit coupling.", "The remaining notes are on the crystal's structure and ground state.", "r²SCAN puts the magnetic metals Cr, Fe and Co too low in energy beside many of their compounds, so one that has been made can seem unstable, most of all where that element is among its competing phases."], "structure": {"cell": {"a": 13.544, "b": 4.019, "c": 8.964, "beta": 124.05}, "sites": [["La", "4i", 0.0713, 0, 0.3675], ["La", "4i", 0.3427, 0, 0.9267], ["Co", "2a", 0, 0, 0], ["Au", "4i", 0.3738, 0, 0.3189]], "relaxed_in": "r²SCAN", "starting_structure": "a calculated one from the Alexandria database"}, "values": {"mean_charges_e": {"La": 1.18, "Co": -1.57, "Au": -1.57}, "charges_of_unlike_sites_e": {"La1": 1.22, "La2": 1.14}, "mean_basin_volumes_Å3": {"La": 27.0, "Co": 24.8, "Au": 34.6}}, "ground_state": {"method": "r²SCAN", "program": "our DFT code", "energy_above_hull_meV_per_atom": 61, "magnetic_order": "none"}, "run_times": {"this_property": ["Our DFT code, r²SCAN single point with Bader charges (7 atoms, 450 k-points): 19 s on 16 vCPUs (AMD EPYC)."]}}